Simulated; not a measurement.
{"formula": "Ir3Sn7", "space_group": "Im-3m", "property": "optical response and colour of a metal", "method": {"name": "r²SCAN", "program": "dft", "known_error": "In our tests on 21 metals, its reflectance near 633 nm missed the measured one by 4 percentage points in the median, but by 19 to 28 in copper, TiN and AuAl₂, and in an earlier test by 38 in VN."}, "notes": ["The spectrum is that of independent particles, without local fields or spin–orbit coupling. The free electrons' damping isn't calculated, but taken as 0.1 eV. The transitions between bands are smeared by 0.1 eV, and their lifetimes, which would smooth peaks and dips, are left out.", "A reflectance is a flat surface's at normal incidence, and the colour is that of its mirror reflection in daylight. They and ε are means over polarisations. The film is free-standing and has that mean ε, and the sunlight is AM1.5G. The sphere is far smaller than the wavelength, and a value for a range is a mean over photon energy. The dip is the lowest clear local minimum from 390 to 750 nm, and its place is only rough.", "The remaining notes are on the crystal's structure and ground state.", "r²SCAN puts grey tin, the reference for Sn, about 0.1 eV per atom too far below white tin, the metal (against the real difference in Mehl et al., arXiv:2010.07168). So a metal's formation energy can be about 0.1 eV too high for each Sn atom, as our fit to measured intermetallics also finds, with a wide scatter. That changes its energy above the hull only where elemental Sn is a competing phase."], "caution": "Some of these results are doubtful; see the notes after them.", "values": {"unscreened_plasma_energy_of_free_electrons_eV": null, "lowest_plasmon_eV": null, "interband_onset_eV": null, "reflectance_percent": {"450 nm": 53, "550 nm": 53, "633 nm": 49, "650 nm": 49}, "permittivity_at_633_nm": {"ε1": 20, "ε2": 19}, "dip_in_reflectance": {"wavelength_nm": 690, "reflectance_percent": 48}, "interband_ε2": {"0.5 eV": 16, "0.75 eV": 14, "1 eV": 21, "1.25 eV": 28, "1.5 eV": 24, "2 eV": 20, "3 eV": 28, "5 eV": 16}, "colour_CIELAB": {"L*": 78, "a*": -3, "b*": -1, "C*": 3}, "sunlight_absorbed_by_an_opaque_piece_percent": 47, "daylight_through_a_10_nm_film_percent": 16, "absorption_of_a_small_sphere_in_water_um2_per_um3": {"400 to 700 nm": 7.2, "700 to 1350 nm": 2.9}, "mean_interband_ε2_from_800_to_2500_nm": 21}, "structure": {"cell": {"a": 9.429}, "sites": [["Ir", "12e", 0.3421, 0, 0], ["Sn", "12d", 0.25, 0, 0.5], ["Sn", "16f", 0.1648, 0.1648, 0.1648]], "relaxed_in": "r²SCAN", "starting_structure": "a measured one from the Crystallography Open Database"}, "ground_state": {"method": "r²SCAN", "program": "dft", "energy_above_hull_meV_per_atom": 23, "magnetic_order": "none"}, "notes_on_the_results": {"notes": ["In this method it is a semimetal, whose few free carriers depend on how the Fermi level is smeared. Their plasma energy comes out about 1.1 eV, which is too rough to count as a value, and the plasmon gets none either.", "Up to 8 eV, the mean ε₂ of the transitions between bands has local peaks of 32 at 1.3 eV and 29 at 2.4 eV. It is already over 1 at 0.3 eV, the lowest energy that is looked at, so no onset is given.", "The absorption of a small sphere of it in water has no strong, clear peak between 0.5 and 5 eV, but rises to 34 μm² per μm³ by 5 eV. The sphere's plasmon needs ε₁ near −3.5 and a small ε₂.", "The remaining notes are on the crystal's structure and ground state.", "Spin–orbit coupling takes the ground state's density of states at the Fermi level from 0.09 to 0.18 per eV per atom."]}, "run_times": {"this_property": ["r²SCAN single point with independent-particle optics (20 atoms, 6×6×6 k-mesh, 149 empty bands): 40 min on 4 vCPUs (Intel Xeon)."]}}